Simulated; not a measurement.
{"material": "amorphous Ge₃₆Te₆₄", "family": "selector and phase-change alloys", "design": {"base": "Ge", "second": "Te", "second_percent": 64, "third": null, "third_percent": 0, "fourth": null, "fourth_percent": 0}, "nominal_atomic_percent": {"Ge": 36.0, "Te": 64.0}, "method": "One cell of this glass, which learned potentials quenched from the melt and DFT then relaxed. One cell's values scatter about the glass's. The melts were cooled under a load, which was chosen to bring six trial glasses near their measured densities. So fast a quench leaves more disorder than a real glass has, and the composition may really crystallise or unmix. VASP then calculated the cells in r²SCAN+rVV10 at one k-point, without spin. A cell counts as relaxed if no force is over 0.15 eV/Å. A learned potential proposes how the ions follow a strain or a field, and directions in which it slides are pinned. That can leave one cell's modulus a fifth too high. The moduli are Voigt's averages, an upper bound. Neighbours are counted within 0.4 Å of the sum of their covalent radii but not across four-membered rings, and their means are over the atoms. The mean bond length averages each kind of bond's median. The formation energy is from the elements' crystals and molecules, whose runs had their own cutoff and k-meshes, with no correction. The electrons' responses are plain r²SCAN's. The spectrum is of independent electrons on a finer mesh, with the empty bands raised by HSE06's shift. Tauc's line is fitted where α is 100,000 to 400,000 per cm. The index is at 1550 nm, from that spectrum alone. The index leaves out the defects' absorption, below the Tauc gap or under 0.25 eV in r²SCAN. A nearly gapless cell's index can be a fifth from the others'.", "check_against_measurements": {"summary": "Against measurements on chalcogenide films and glasses, this method's mean error, and its root-mean-square error in a change, were: density 3% low and 4% (32 cases, and 1 with no value); Young's modulus 14% low and 20% (32 cases); index 7% high and 11% (18 cases); dielectric constant κ 4% high and 24% (8 cases, and 2 with no value); Tauc gap 22% low and 29% (27 cases). Over amorphous materials of all sorts, they were 1% high and 2% for 50 bond lengths, and 1% high and 13% for 53 coordination numbers. Between like materials the Tauc gap did no better than predicting no change. There were too few cases to judge dielectric constant κ. No formation energy or thermal conductivity was compared.", "properties": {"density": {"bar": "met", "least_change_taken_as_resolved": "10%"}, "Young's modulus": {"bar": "missed, with an error in a change of 20%, against a bar of 13% and 44% for predicting no change", "least_change_taken_as_resolved": "22%"}, "refractive index": {"bar": "missed, with an error in a change of 11%, against a bar of 3.5% and 22% for predicting no change", "least_change_taken_as_resolved": "13%"}, "mean bond length": {"bar": "missed, with an error in a change of 2.7% among films, against a bar of 2% and 22% for predicting no change", "least_change_taken_as_resolved": "4%"}, "mean coordination number": {"bar": "missed, with an error in a change of 13% (15% among films), against a bar of 10% and 69% for predicting no change", "least_change_taken_as_resolved": "17%"}}, "failed": {"Tauc gap, between like materials": "an error in a change of 29%, against a bar of 9% and 24% for predicting no change"}}, "atoms_in_the_cell": {"Ge": 36, "Te": 64}, "density_g_per_cm3": 5.429, "youngs_modulus_gpa": 24.51, "mean_coordination": 2.84, "mean_bond_length_angstrom": 2.714, "formation_energy_ev_per_atom": 0.069, "refractive_index": 4.932, "tauc_gap_ev": 0.395, "bulk_modulus_gpa": 18.338, "shear_modulus_gpa": 9.595, "hse06_gap_between_levels_at_gamma_ev": 0.64, "failures": ["It gave no response to a field. The electrons didn't reach self-consistency."], "structure_from_the_learned_potential": {"cubic_cell_side_angstrom": 14.777, "positions_angstrom": {"Ge": [[4.544, 14.114, 9.12], [9.692, 4.499, 10.897], [5.582, 11.373, 0.959], [1.631, 9.648, 4.827], [8.99, 11.353, 6.352], [6.986, 12.878, 12.992], [3.523, 10.531, 13.353], [4.97, 0.889, 0.585], [5.261, 7.574, 11.623], [11.681, 13.706, 2.093], [4.832, 2.136, 4.576], [5.166, 10.71, 5.091], [12.431, 14.18, 9.418], [9.056, 7.57, 13.583], [13.476, 12.154, 3.101], [6.391, 4.126, 14.228], [11.709, 14.712, 5.542], [13.682, 5.703, 9.879], [4.1, 7.25, 6.799], [9.311, 9.757, 10.526], [7.895, 7.482, 6.947], [9.073, 6.149, 3.001], [12.262, 6.78, 12.359], [0.71, 12.594, 11.108], [4.908, 2.879, 10.748], [2.986, 9.764, 9.28], [1.786, 0.424, 2.57], [14.225, 13.861, 14.517], [3.146, 3.808, 1.848], [11.658, 2.951, 10.592], [12.353, 8.345, 4.767], [9.652, 3.502, 5.044], [9.223, 10.363, 2.468], [8.15, 14.442, 9.52], [12.835, 2.823, 8.266], [0.783, 5.304, 14.147]], "Te": [[11.37, 0.525, 11.514], [2.202, 12.088, 5.238], [10.473, 13.846, 7.703], [5.822, 0.426, 11.273], [7.552, 14.692, 0.526], [10.346, 5.154, 13.474], [7.067, 12.638, 2.728], [1.149, 8.04, 6.815], [2.481, 3.577, 4.387], [12.681, 0.909, 0.717], [7.854, 1.938, 6.06], [4.193, 12.976, 14.123], [0.986, 10.575, 12.725], [3.89, 6.472, 9.426], [2.406, 2.369, 10.265], [7.655, 9.355, 4.902], [7.852, 7.536, 10.779], [13.299, 9.036, 7.227], [4.567, 1.247, 7.199], [5.203, 9.577, 7.601], [9.973, 6.157, 5.548], [4.158, 4.037, 12.935], [3.848, 8.566, 3.972], [8.475, 2.76, 8.66], [10.334, 7.917, 1.569], [11.195, 9.298, 12.344], [9.574, 3.609, 2.436], [7.389, 10.435, 14.128], [14.774, 7.925, 10.646], [14.412, 0.751, 8.434], [13.276, 11.817, 9.962], [12.091, 2.604, 5.66], [13.144, 5.367, 1.923], [11.031, 10.985, 4.498], [9.203, 12.342, 11.129], [14.364, 9.407, 3.139], [1.002, 12.886, 1.65], [1.985, 6.874, 12.28], [12.947, 11.607, 14.138], [1.571, 2.135, 0.623], [11.148, 6.271, 9.481], [0.834, 0.011, 12.498], [14.535, 6.393, 4.063], [6.072, 5.639, 5.805], [6.552, 13.014, 7.828], [9.862, 14.738, 3.662], [13.799, 7.26, 14.745], [0.716, 1.067, 4.838], [6.627, 6.677, 14.681], [4.287, 14.628, 3.066], [3.747, 9.471, 1.042], [10.39, 12.186, 0.413], [7.98, 2.276, 13.314], [5.763, 3.186, 1.879], [2.477, 3.113, 7.629], [6.44, 6.495, 2.972], [10.165, 9.541, 8.007], [4.959, 10.281, 11.136], [6.192, 4.52, 9.132], [2.284, 12.563, 8.969], [14.458, 4.784, 7.579], [14.13, 13.271, 5.436], [2.761, 6.194, 1.027], [13.893, 3.803, 11.653]]}}, "structure_relaxed_by_dft": {"cubic_cell_side_angstrom": 14.884, "positions_angstrom": {"Ge": [[4.343, 14.208, 9.284], [10.027, 4.668, 10.723], [5.535, 11.405, 1.103], [1.636, 9.861, 4.876], [8.94, 11.723, 6.277], [6.878, 12.78, 13.176], [3.327, 10.514, 13.613], [4.979, 0.912, 0.453], [5.191, 7.472, 11.654], [11.715, 13.854, 2.144], [4.915, 2.163, 4.553], [5.142, 10.711, 5.396], [12.432, 14.36, 9.432], [9.165, 7.684, 13.576], [13.317, 12.213, 3.304], [6.36, 4.05, 14.307], [11.882, 0.132, 5.609], [14.091, 5.827, 9.816], [4.068, 7.136, 6.813], [9.242, 9.965, 10.557], [7.955, 7.63, 6.892], [9.16, 6.247, 2.861], [12.413, 6.889, 12.339], [0.554, 12.631, 11.182], [5.045, 2.675, 10.894], [2.974, 9.402, 9.415], [1.819, 0.369, 2.495], [14.281, 13.91, 14.615], [3.206, 3.78, 1.814], [11.971, 3.089, 10.589], [12.648, 8.213, 4.715], [9.698, 3.63, 5.11], [9.18, 10.542, 2.302], [7.995, 14.347, 9.769], [13.138, 2.871, 8.286], [0.74, 5.398, 14.284]], "Te": [[11.594, 0.708, 11.58], [2.299, 12.308, 5.296], [10.426, 14.437, 7.744], [5.805, 0.175, 11.507], [7.589, 14.78, 0.401], [10.455, 5.249, 13.346], [7.116, 12.76, 2.749], [1.113, 8.287, 6.92], [2.527, 3.565, 4.361], [12.79, 0.894, 0.74], [7.837, 2.07, 6.134], [4.118, 12.974, 14.358], [0.767, 10.691, 12.934], [3.704, 6.46, 9.479], [2.591, 2.001, 10.187], [7.658, 9.569, 4.918], [7.798, 7.709, 10.773], [13.371, 9.192, 7.17], [4.737, 0.686, 6.856], [5.277, 9.33, 7.78], [10.061, 6.319, 5.42], [4.15, 4.009, 12.932], [3.831, 8.587, 4.131], [8.66, 3.097, 8.73], [10.386, 8.003, 1.342], [11.193, 9.413, 12.272], [9.71, 3.671, 2.472], [7.41, 10.4, 14.454], [0.177, 8.088, 10.721], [14.522, 0.674, 8.442], [13.121, 11.972, 10.117], [12.25, 2.866, 5.709], [13.245, 5.455, 2.17], [11.014, 11.031, 4.504], [9.195, 12.518, 11.45], [14.432, 9.649, 3.155], [0.878, 12.96, 1.694], [2.021, 7.119, 12.593], [12.99, 11.603, 14.352], [1.68, 2.078, 0.527], [11.536, 6.483, 9.444], [0.819, 14.833, 12.58], [14.844, 6.513, 4.186], [6.203, 5.786, 5.728], [6.419, 12.608, 8.481], [9.964, 0.062, 3.762], [13.79, 7.23, 0.087], [0.681, 1.154, 4.687], [6.767, 6.609, 14.71], [4.343, 14.771, 2.979], [3.643, 9.546, 1.284], [10.42, 12.388, 0.403], [8.163, 2.355, 13.521], [5.843, 3.149, 1.839], [2.873, 2.729, 7.545], [6.523, 6.571, 2.762], [10.166, 10.01, 8.086], [4.838, 10.196, 11.448], [6.232, 4.415, 9.256], [2.207, 12.397, 9.192], [0.127, 4.645, 7.69], [14.284, 13.441, 5.452], [2.889, 6.166, 0.943], [14.166, 4.037, 11.718]]}}, "run_times": ["melt and quench on a learned NEP in LAMMPS, and an anneal on PET-MAD-S 1.6, 6 runs (100 atoms): 639 to 1,162 s each on 4 vCPUs (Intel Xeon).", "r²SCAN+rVV10 relaxation in VASP, 6 runs (100 atoms): 771 to 2,084 s each on 16 vCPUs (AMD EPYC, Intel Xeon).", "r²SCAN response to a field in VASP, 2 runs (100 atoms): 3,195 to 4,160 s each on 16 vCPUs (AMD EPYC).", "r²SCAN+rVV10 force constants in VASP, 2 runs (100 atoms): 522 to 621 s each on 16 vCPUs (Intel Xeon).", "r²SCAN+rVV10 elastic constants in VASP, 6 runs (100 atoms): 755 to 1,809 s each on 16 vCPUs (AMD EPYC, Intel Xeon).", "HSE06 levels in VASP, 4 runs (100 atoms): 156 to 296 s each on 16 vCPUs (AMD EPYC, Intel Xeon).", "r²SCAN optical spectrum in VASP, 4 runs (100 atoms): 463 to 842 s each on 16 vCPUs (AMD EPYC, Intel Xeon).", "r²SCAN response to a field in VASP, with no result, 2 runs: 98 to 9,083 s each on 16 vCPUs (AMD EPYC)."]}